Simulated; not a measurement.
{"material": "amorphous B₅₅Si₃₉O₆ at 2.184 g/cm³", "family": "covalent amorphous films", "design": {"base": "B", "second": "O", "second_percent": 6, "third": "Si", "third_percent": 39, "fourth": null, "fourth_percent": 0, "packing": 91}, "nominal_atomic_percent": {"B": 55.0, "O": 6.0, "Si": 39.0}, "method": "One cell of this glass, which learned potentials quenched from the melt and DFT then relaxed. One cell's values scatter about the glass's. Springs hindered gas molecules from forming while it was hot, and where there is Si they also hinder any O from bonding to C or H. The density is an input. So fast a quench leaves far more dangling bonds than a real film has, and the composition may really crystallise or unmix. VASP then calculated the cells in r²SCAN+rVV10 at one k-point, without spin. A cell counts as relaxed if no force is over 0.15 eV/Å. A learned potential proposes how the ions follow a strain or a field, and directions in which it slides are pinned. That can leave one cell's modulus a fifth too high. The moduli are Voigt's averages, an upper bound. Neighbours are counted within 0.4 Å of the sum of their covalent radii but not across four-membered rings, and their means are over the atoms other than hydrogen. The mean bond length averages each kind of bond's median, and leaves out bonds to hydrogen. The formation energy is from the elements' crystals and molecules, whose runs had their own cutoff and k-meshes, with no correction. The electrons' responses are plain r²SCAN's. The spectrum is of independent electrons on a finer mesh, with the empty bands raised by HSE06's shift. The index is at 633 nm, from ε∞ in a finite field, with that spectrum's dispersion. A defect's absorption can pull a cell's index below √ε∞.", "check_against_measurements": {"summary": "Against measurements on deposited films, at their measured densities, this method's mean error, and its root-mean-square error in a change, were: Young's modulus 15% high and 31% (9 cases, and 4 with no value); index 31% high and 76% (10 cases, and 7 with no value); dielectric constant κ 4% low and 23% (13 cases, and 1 with no value). Over amorphous materials of all sorts, they were 1% high and 2% for 50 bond lengths, and 1% high and 13% for 53 coordination numbers. The index did no better than predicting no change. No formation energy or thermal conductivity was compared.", "properties": {"Young's modulus": {"bar": "missed, with an error in a change of 31%, against a bar of 22% and 143% for predicting no change", "least_change_taken_as_resolved": "37%"}, "dielectric constant κ": {"bar": "missed, with an error in a change of 23%, against a bar of 15% and 40% for predicting no change", "least_change_taken_as_resolved": "27%"}, "mean bond length": {"bar": "missed, with an error in a change of 2.7% among films, against a bar of 2% and 22% for predicting no change", "least_change_taken_as_resolved": "4%"}, "mean coordination number": {"bar": "missed, with an error in a change of 13% (15% among films), against a bar of 10% and 69% for predicting no change", "least_change_taken_as_resolved": "17%"}}, "failed": {"refractive index": "an error in a change of 76%, against a bar of 3.5% and 18% for predicting no change"}}, "atoms_in_the_cell": {"B": 56, "O": 6, "Si": 40}, "density_g_per_cm3": 2.184, "youngs_modulus_gpa": 146.91, "mean_coordination": 4.667, "mean_bond_length_angstrom": 1.988, "formation_energy_ev_per_atom": 0.106, "pressure_gpa": -4.575, "bulk_modulus_gpa": 82.582, "shear_modulus_gpa": 61.034, "hse06_gap_between_levels_at_gamma_ev": 0.355, "failures": ["It gave no response to a field. Its gap in r²SCAN is under 0.25 eV, which is too narrow for a finite field."], "structure_from_the_learned_potential": {"cubic_cell_side_angstrom": 11.153, "positions_angstrom": {"B": [[3.207, 4.095, 4.002], [5.696, 4.246, 2.406], [4.997, 3.678, 3.934], [8.426, 5.255, 0.799], [1.736, 1.428, 3.961], [3.832, 6.561, 2.408], [1.076, 11.136, 4.667], [2.53, 2.693, 3.06], [4.446, 5.096, 4.885], [0.515, 8.174, 5.215], [9.987, 4.741, 4.21], [0.464, 1.95, 1.159], [9.458, 0.383, 8.619], [10.513, 1.692, 8.677], [0.618, 7.891, 11.109], [1.04, 10.8, 6.408], [8.699, 5.743, 8.33], [10.835, 10.432, 3.799], [0.572, 2.74, 10.843], [2.751, 7.025, 7.751], [2.107, 2.913, 4.684], [1.721, 9.383, 5.755], [1.854, 1.536, 2.097], [11.049, 9.472, 0.331], [7.159, 5.57, 5.089], [2.387, 7.449, 10.926], [6.815, 6.317, 8.035], [4.704, 6.596, 3.911], [6.138, 5.308, 6.57], [10.553, 8.496, 3.706], [10.666, 10.916, 5.549], [7.65, 4.169, 6.083], [1.083, 10.006, 10.208], [0.175, 6.796, 6.466], [1.682, 6.799, 5.151], [4.052, 3.533, 2.416], [9.112, 4.588, 7.033], [6.727, 6.928, 6.222], [2.97, 6.02, 4.018], [10.112, 9.31, 5.07], [8.865, 6.467, 1.796], [2.312, 11.002, 9.814], [9.271, 7.593, 2.902], [1.007, 6.491, 7.989], [3.499, 1.971, 1.718], [4.353, 4.987, 1.428], [0.009, 9.359, 6.495], [8.37, 6.901, 5.392], [8.889, 5.191, 5.36], [1.774, 5.958, 6.629], [10.972, 8.872, 9.907], [5.502, 6.014, 2.3], [9.694, 6.22, 6.566], [10.554, 3.213, 9.631], [5.938, 5.263, 3.873], [8.851, 8.314, 4.462]], "O": [[4.802, 1.617, 6.303], [10.423, 1.487, 1.53], [8.533, 8.936, 7.935], [10.915, 4.495, 3.459], [2.177, 9.025, 2.322], [4.779, 5.035, 6.279]], "Si": [[7.442, 3.564, 1.563], [5.161, 9.663, 0.769], [5.152, 0.761, 1.414], [9.058, 10.077, 0.725], [2.254, 3.616, 10.089], [9.31, 4.854, 10.119], [0.485, 5.108, 9.388], [7.023, 9.28, 3.947], [2.416, 5.063, 2.233], [1.536, 3.906, 6.358], [3.433, 8.81, 6.764], [5.991, 9.707, 9.737], [1.523, 8.067, 9.199], [5.757, 3.001, 9.436], [1.052, 5.966, 0.364], [5.593, 1.972, 4.925], [3.75, 6.688, 9.515], [5.342, 8.048, 5.231], [6.798, 6.606, 0.776], [7.845, 2.292, 5.483], [10.051, 9.608, 8.258], [2.308, 1.402, 0.04], [8.119, 1.953, 3.208], [6.017, 7.327, 9.654], [6.326, 0.391, 3.439], [7.985, 0.029, 10.037], [7.319, 8.732, 1.655], [2.495, 2.632, 8.014], [0.579, 9.299, 2.203], [3.305, 8.201, 1.382], [7.247, 4.306, 8.106], [3.989, 10.487, 8.619], [9.489, 1.059, 6.661], [1.188, 0.71, 8.2], [4.512, 1.548, 7.904], [4.285, 4.638, 10.556], [10.608, 3.291, 7.373], [8.302, 7.471, 7.354], [6.81, 1.82, 0.015], [9.652, 0.386, 2.508]]}}, "structure_relaxed_by_dft": {"cubic_cell_side_angstrom": 11.153, "positions_angstrom": {"B": [[3.193, 4.127, 3.967], [5.683, 4.262, 2.391], [5.013, 3.702, 3.921], [8.453, 5.215, 0.849], [1.675, 1.471, 3.966], [3.867, 6.669, 2.425], [0.963, 0.084, 4.618], [2.711, 2.515, 3.24], [4.455, 5.079, 4.899], [0.517, 8.196, 5.26], [10.039, 4.651, 4.237], [0.428, 1.865, 1.121], [9.364, 0.398, 8.647], [10.552, 1.619, 8.665], [0.712, 7.928, 11.132], [1.056, 10.822, 6.333], [8.738, 5.715, 8.337], [10.752, 10.487, 3.801], [0.569, 2.637, 10.773], [2.792, 7.028, 7.752], [2.099, 2.958, 4.693], [1.714, 9.328, 5.807], [1.83, 1.697, 2.072], [10.837, 9.227, 0.501], [7.192, 5.555, 5.086], [2.376, 7.433, 10.926], [6.854, 6.316, 8.026], [4.72, 6.608, 3.953], [6.179, 5.301, 6.559], [10.536, 8.466, 3.772], [10.615, 10.917, 5.563], [7.684, 4.164, 6.082], [1.27, 10.132, 9.767], [0.246, 6.728, 6.449], [1.703, 6.794, 5.217], [4.021, 3.569, 2.426], [9.159, 4.586, 7.039], [6.768, 6.925, 6.231], [2.964, 6.067, 4.071], [10.118, 9.285, 5.134], [8.843, 6.395, 1.872], [2.567, 11.033, 9.713], [9.227, 7.489, 3.076], [1.086, 6.464, 8.063], [3.473, 2.015, 1.711], [4.385, 5.031, 1.398], [11.153, 9.417, 6.539], [8.428, 6.882, 5.393], [8.934, 5.171, 5.37], [1.794, 5.911, 6.669], [11.085, 9.115, 9.944], [5.526, 6.033, 2.306], [9.753, 6.22, 6.561], [10.504, 3.17, 9.634], [5.952, 5.278, 3.867], [8.831, 8.353, 4.466]], "O": [[4.585, 1.655, 6.172], [10.374, 1.388, 1.448], [8.581, 8.905, 7.964], [10.983, 4.375, 3.516], [2.166, 9.135, 2.345], [4.816, 5.017, 6.282]], "Si": [[7.405, 3.526, 1.558], [5.032, 9.719, 0.634], [5.081, 0.785, 1.32], [8.915, 10.025, 0.756], [2.307, 3.574, 10.097], [9.301, 4.787, 10.147], [0.501, 5.072, 9.491], [6.978, 9.301, 3.903], [2.481, 5.221, 2.225], [1.578, 3.835, 6.432], [3.468, 8.816, 6.737], [6.029, 9.705, 9.667], [1.536, 8.08, 9.196], [5.77, 3.025, 9.377], [1.017, 5.979, 0.455], [5.575, 1.97, 4.912], [3.782, 6.71, 9.535], [5.369, 8.067, 5.261], [6.843, 6.667, 0.824], [7.76, 2.273, 5.525], [10.055, 9.655, 8.305], [2.212, 1.357, 11.141], [8.04, 1.918, 3.215], [6.049, 7.336, 9.655], [6.221, 0.402, 3.376], [7.943, 0.046, 10.044], [7.038, 8.849, 1.612], [2.548, 2.54, 8.067], [0.543, 9.35, 2.347], [3.261, 8.291, 1.379], [7.286, 4.306, 8.076], [4.153, 10.478, 8.461], [9.429, 1.06, 6.683], [1.178, 0.657, 8.129], [4.577, 1.558, 7.81], [4.304, 4.651, 10.526], [10.601, 3.232, 7.359], [8.36, 7.461, 7.362], [6.764, 1.84, 11.13], [9.567, 0.357, 2.463]]}}, "run_times": ["melt and quenches on learned NEPs in LAMMPS, and an anneal on PET-MAD-S 1.6, 6 runs (98 to 102 atoms): 3,614 to 5,274 s each on 4 vCPUs (AMD EPYC).", "r²SCAN+rVV10 relaxation in VASP, 6 runs (98 to 102 atoms): 646 to 1,896 s each on 16 vCPUs (AMD EPYC, Intel Xeon).", "r²SCAN response to a field in VASP, with no result, 2 runs: 76 to 3,695 s each on 16 vCPUs (AMD EPYC, Intel Xeon).", "r²SCAN+rVV10 elastic constants in VASP, 6 runs (98 to 102 atoms): 791 to 1,743 s each on 16 vCPUs (AMD EPYC, Intel Xeon).", "HSE06 levels in VASP, 4 runs (98 to 102 atoms): 86 to 116 s each on 16 vCPUs (AMD EPYC, Intel Xeon).", "r²SCAN optical spectrum in VASP, 4 runs (98 to 102 atoms): 299 to 614 s each on 16 vCPUs (AMD EPYC, Intel Xeon).", "r²SCAN response to a field in VASP, 2 runs (98 to 102 atoms): 2,264 to 2,557 s each on 16 vCPUs (AMD EPYC).", "r²SCAN+rVV10 force constants in VASP, 2 runs (98 to 102 atoms): 806 to 948 s each on 16 vCPUs (AMD EPYC, Intel Xeon)."]}